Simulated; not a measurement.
{"property": "XPS core-level shifts at a defect", "host": "wurtzite ZnO", "formula": "ZnO", "space_group": "P6_3mc", "defect": "Na on a site of Zn next to S on a site of O", "symbol": "Na_Zn–S_O(+3)", "charge": 3, "series": ["Core-level shifts of Na in wurtzite ZnO", "Core-level shifts of S in wurtzite ZnO", "Core-level shifts of the host's atoms around a guest on a site of Zn next to S on a site of O in wurtzite ZnO"], "method": "Every value is calculated by DFT, and not measured, in the plane-wave PAW program VASP 6.6.1. The cell has 140 sites, on a lattice from r²SCAN in our DFT code, with one mean-value k-point, a cutoff of 410 eV, a finer grid for the density than usual and the PAW files Na_pv, O, S_GW and Zn. The start is the lowest state of this charge in an earlier search of many sites, shapes and spins, in r²SCAN and HSE06. Its relaxation is in the meta-GGA r²SCAN, as a closed shell. That state's bonds, charges and core levels are used to choose at most three atoms, within 5.5 Å of the defect. On that structure, r²SCAN, the screened hybrid HSE06 and the GGA PBEsol give each one's binding energy as the difference of two total energies (ΔSCF), without and with a whole core hole. Its electron leaves the cell, the valence electrons relax, and the atoms and the other core electrons are held. The hole has no spin, and there is no spin–orbit coupling. Such an energy holds a constant of the PAW file, so only its shift is given, from a reference in the same supercell. Our own code aligns each cell with the perfect one by its far atoms' core levels, and takes out the potential of a charged defect's images, as Kumagai and Oba's point charges (Phys. Rev. B 89, 195205) in the crystal's calculated static permittivity. Bader charges are from critic2, with the smooth valence density summed in the whole density's basins, so they can differ from all-electron ones. The warm-ups start from neutral atoms' density, which in a charged cell draws a harmless warning from VASP's mixer (BRMIX).", "definitions": "A positive shift is to a higher binding energy. It's that between two peaks of one sample, with one Fermi level, in the limit of few defects. A defect that moves the Fermi level also moves all the peaks together, which isn't counted. A charged defect's own potential is counted, with no screening by free carriers or by a nearby defect of the other sign. The initial-state part is from the Kohn–Sham core level in the ground state, and the screening part is the rest, which is negative where the electrons screen the hole better than at the reference. The final state is the one that an SCF with a closed shell reached, and there are no satellites, widths or intensities. Few atoms lie beside a dilute defect, so a shift doesn't show that its peak could be seen. A small v is a vacancy.", "lab_check": "This method missed its lab check, whose mark was a mean miss of 25%. On 36 shifts of a host's atom with one or two known bonds changed, r²SCAN's mean miss was 0.63 eV, or 56% of the measured shifts' mean size (59% in HSE06 and 52% in PBEsol). Of the 34 that were measured at 0.3 eV or more, it gave 33 the right sign and 1 almost no shift, but it gave the smaller shift of Si–H in silicon the wrong sign. All are lines of O, C, Si, Ge or As, so no metal's line was checked, and none was measured at a lone defect in a bulk crystal. They are of the same bond at a surface, at an interface or in a film, where its strain, screening and charge differ. Our shift was too large in 13 of the 14 where our defect was charged (mostly O–H), and too small in 15 of the 22 where it was neutral. On 6 shifts between two forms of a guest, mostly in heavily doped or implanted samples, r²SCAN's mean miss was 2.55 eV (89%), with every sign right. Most of that miss is from two shifts in SiO₂ between forms of opposite charge, which it made about 2.5 times too large.", "known_error": "In our tests in r²SCAN, a cell about twice as large moved 35 shifts at 16 charged defects by a mean 0.02 eV (1.5% of their mean size) and at most 0.08, and 12 shifts at 6 neutral ones by a mean 0.04 eV (6%) and at most 0.15, at a deep defect in silicon. A cutoff of 600 eV with harder PAW files for the light elements moved 20 shifts by a mean 0.01 eV (0.7%). Like atoms' core levels in the perfect cells differ by up to 0.04 eV, and mostly by under 0.01, so a shift of under 0.1 eV means little. Searching 61 defects again, with three times the random moves, found a lower state at 7 of their 183 stable charges (4%).", "notes": ["In our tests on a few gas molecules, the frozen core of this PAW file for S made S 2p shifts about 6% larger than all-electron ΔSCF's in PySCF."], "lines": [{"line": "Na 1s", "atom": "Na1", "which": "the defect's own Na", "neighbours_in_r²SCAN": "6 O at 2.17 to 2.51 Å, 4 Zn at 2.64 to 2.77 Å and 1 S at 2.65 Å", "Bader_charge_in_r²SCAN_e": 0.84, "against": "the line of Na_Zn(-1) in the same crystal", "shift_eV": {"r²SCAN": 2.93, "HSE06": 3.01, "PBEsol": 2.72}, "agreement_between_methods": "The three methods agree on the sign. They span 0.29 eV, or 10% of their mean size.", "parts_in_r²SCAN_eV": {"initial_state": 3.08, "screening": -0.15}, "alignment_and_images_included_in_r²SCAN_eV": 1.45, "reference_sites_in_r²SCAN": [{"neighbours": "4 O at 2.18 to 2.20 Å", "Bader_charge_e": 0.84}]}, {"line": "S 2p", "atom": "S2", "which": "the defect's own S", "neighbours_in_r²SCAN": "2 O at 1.63 Å, 1 Zn at 2.38 Å and 1 Na at 2.65 Å", "Bader_charge_in_r²SCAN_e": 1.08, "against": "the line of S_O(0) in the same crystal", "shift_eV": {"r²SCAN": 5.02, "HSE06": 5.33, "PBEsol": 4.67}, "agreement_between_methods": "The three methods agree on the sign. They span 0.66 eV, or 13% of their mean size.", "parts_in_r²SCAN_eV": {"initial_state": 4.76, "screening": 0.26}, "alignment_and_images_included_in_r²SCAN_eV": 1.03, "reference_sites_in_r²SCAN": [{"neighbours": "4 Zn at 2.24 to 2.25 Å", "Bader_charge_e": -0.98}]}, {"line": "O 1s", "atom": "O3", "which": "the O whose bonds the defect changes most, or one of several such, which is on or near a site of its own, 1.5 Å from the nearest part of the defect", "neighbours_in_r²SCAN": "1 S at 1.63 Å, 2 Zn at 2.13 to 2.15 Å and 1 Na at 2.29 Å", "Bader_charge_in_r²SCAN_e": -1.24, "against": "the line of O in the perfect crystal", "shift_eV": {"r²SCAN": 2.7, "HSE06": 2.85, "PBEsol": 2.48}, "agreement_between_methods": "The three methods agree on the sign. They span 0.37 eV, or 14% of their mean size.", "parts_in_r²SCAN_eV": {"initial_state": 2.54, "screening": 0.16}, "alignment_and_images_included_in_r²SCAN_eV": 1.1, "reference_sites_in_r²SCAN": [{"neighbours": "4 Zn at 1.97 to 1.98 Å", "Bader_charge_e": -1.27}]}], "structure_in_r²SCAN": {"shape": "One Na lies between the sites, with 6 O at 2.17 to 2.51 Å, 4 Zn at 2.64 to 2.77 Å and 1 S at 2.65 Å. One S lies between the sites, with 2 O at 1.63 Å, 1 Zn at 2.38 Å and 1 Na at 2.65 Å. A 4-fold site of Zn is empty, 1.64 Å from the Na and 1.05 Å from the S. A 4-fold site of O is empty, 3.61 Å from the Na and 1.09 Å from the S. The two empty sites are 1.97 Å apart. Those two atoms are 2.65 Å apart. Of the host's other atoms, these have drawn apart: Zn–O from 1.97 to 3.37 Å and Zn–O from 1.97 to 3.35 Å.", "largest_force_eV_per_Å": 0.03, "triplet_above_the_closed_shell_at_this_structure_and_k_point_eV": 1.94, "nearest_and_most_shifted_atoms": {"columns": "atom, x, y and z (Å from the defect's middle), Bader charge (e), and initial-state shift (eV; Na 1s, O 1s, S 2p and Zn 2p) from its own site in the perfect crystal, or for one of the defect's own atoms from its reference", "rows": ["Na1 -1.555 0.905 0.799 +0.84 +3.08", "S2 0.434 -0.249 -0.524 +1.08 +4.76", "O3 -1.090 -0.825 -0.626 -1.24 +2.54", "O4 0.170 1.358 -0.629 -1.25 +2.53", "O5 -0.319 0.187 2.430 -1.28 +0.08", "Zn6 1.307 -0.769 -2.680 +1.19 +1.62", "Zn7 3.285 0.287 0.374 +1.22 +2.07", "Zn8 1.399 -3.037 0.353 +1.22 +2.08", "O9 -3.450 0.160 2.118 -1.28 +1.33", "O10 -1.862 2.916 2.131 -1.28 +1.33", "O11 -3.463 2.006 -0.410 -1.27 +1.64", "Zn12 -4.086 0.343 0.320 +1.20 +2.45", "Zn13 -2.351 3.381 0.342 +1.20 +2.43", "Zn14 -0.199 2.044 2.927 +1.27 +0.90", "Zn15 -1.865 -0.850 2.923 +1.27 +0.91", "O16 -0.296 0.173 -3.308 -1.26 +0.82"]}, "references": {"Na_Zn(-1)": "One Na lies on a 4-fold site of Zn, with 4 O at 2.18 to 2.20 Å.", "S_O(0)": "One S lies on a 4-fold site of O, with 4 Zn at 2.24 to 2.25 Å."}, "primitive_cell_Å": ["3.2354 0.0000 0.0000", "-1.6177 2.8020 0.0000", "0.0000 0.0000 5.2115"], "supercell_matrix": [[2, 4, -1], [1, -3, -1], [-4, -3, -1]], "nearest_image_Å": 12.4}, "run_times": ["r²SCAN relaxation in VASP, with core levels and a triplet's single point, 3 runs (140 atoms): 565 to 674 s each on 16 vCPUs (AMD EPYC).", "r²SCAN relaxation of the perfect cell in VASP, with core levels (140 atoms): 606 s on 16 vCPUs (AMD EPYC).", "r²SCAN single point in VASP, and its Bader charges in critic2, 4 runs (140 atoms): 365 to 575 s each on 16 vCPUs (AMD EPYC).", "r²SCAN single points without a core hole and with each, in VASP, from a semilocal warm-up, 4 runs (140 atoms): 590 to 1,183 s each on 16 vCPUs (AMD EPYC).", "HSE06 single point without a core hole, in VASP, from a semilocal warm-up, 4 runs (140 atoms): 999 to 1,536 s each on 16 vCPUs (AMD EPYC, Intel Xeon).", "HSE06 single point with a core hole, in VASP, from a semilocal warm-up, 6 runs (140 atoms): 1,136 to 1,996 s each on 16 vCPUs (AMD EPYC, Intel Xeon).", "PBEsol single points without a core hole and with each, in VASP, from a semilocal warm-up, 4 runs (140 atoms): 512 to 687 s each on 16 vCPUs (AMD EPYC).", "PBEsol single point without a core hole, in VASP, from a semilocal warm-up (140 atoms): 241 s on 16 vCPUs (AMD EPYC)."]}